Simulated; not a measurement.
{"formula": "NdRuAsO", "space_group": "P4/nmm", "property": "Seebeck coefficient against doping and temperature", "of": {"carriers": "electrons"}, "method": {"name": "Boltzmann equation at a constant relaxation time, on HSE06's bands without spin–orbit coupling, as our own script fitted them to its levels and r²SCAN's", "program": "Our DFT code and BoltzTraP2 26.3.1", "known_error": "In our tests on five undoped semimetals at 300 K, it had the wrong sign in two, and missed the measured coefficients by 8 to 79 μV/K, while it gave another, Fe₂VAl, a false gap of about 1 eV. In later tests with our DFT code on ScAs and WSi₂, whose bands overlap by over 1 eV, it had the right signs, and missed their small coefficients by up to 7 μV/K. Our only test on a doped crystal whose bands overlap by over 0.1 eV in r²SCAN was Cu₃SbSe₄, which is really a semiconductor, and there it missed measured coefficients by up to 370 μV/K. Those tests were with spin–orbit coupling."}, "notes": ["Each mass is that of one parabolic band with as many electrons and the same conductivity or Seebeck coefficient. Those are of the electrons alone, and count the undoped crystal's own among them.", "While one sign of carrier conducts, the coefficient depends on how the relaxation time changes with energy, and not on its length. The second set of values has scattering in proportion to the density of states, which in doped crystals missed measurements by more, nearly always falling short, and sometimes had the wrong sign. Among undoped semimetals it had the measured sign in CoSi, NbP, NbAs, TaAs and ScAs, but on r²SCAN's bands not in Fe₂VAl.", "Doping only moves the Fermi level in the static crystal's bands, which is crude at 10²¹ per cm³. Phonon drag and polarons are left out, and whether the crystal can be so doped or so heated isn't calculated.", "The remaining notes are on the crystal's structure and ground state.", "Nd is calculated as trivalent, with its 4f electrons held in the core, so their moment and levels are left out. Its PAW file is pslibrary's, regenerated with an added f projector that was set by agreement with VASP."], "caution": "Some of these results are doubtful; see the notes after them.", "structure": {"origin_choice": 2, "cell": {"a": 4.089, "c": 8.388}, "sites": [["Nd", "2c", 0.25, 0.25, 0.3624], ["Ru", "2a", 0.75, 0.25, 0], ["As", "2c", 0.25, 0.25, 0.8455], ["O", "2b", 0.75, 0.25, 0.5]], "relaxed_in": "r²SCAN", "starting_structure": "a calculated one from the Materials Project"}, "values": {"net_doping_per_cm3": [1e+18, 1e+19, 1e+20, 1e+21], "seebeck_coefficient_microvolt_per_K": {"300 K": [1, 1, 1, 3], "600 K": [2, 3, 3, 5], "900 K": [5, 5, 5, 6]}, "seebeck_coefficient_with_scattering_by_density_of_states_microvolt_per_K": {"300 K": [-1, 0, 1, 4], "600 K": [-9, -9, -6, 4], "900 K": [-17, -17, -15, -5]}, "seebeck_coefficient_by_axis_microvolt_per_K": {"a": {"300 K": [1, 1, 1, 3], "600 K": [3, 3, 3, 5], "900 K": [5, 5, 5, 6]}, "c": {"300 K": [-9, -9, -9, -11], "600 K": [-5, -5, -8, -19], "900 K": [10, 10, 6, -18]}}, "conductivity_over_relaxation_time_1e18_per_ohm_m_s": {"300 K": [150, 150, 150, 150], "600 K": [150, 150, 150, 150], "900 K": [150, 150, 150, 150]}, "conductivity_over_relaxation_time_by_axis_1e18_per_ohm_m_s": {"a": {"300 K": [230, 230, 230, 220], "600 K": [230, 230, 230, 220], "900 K": [220, 220, 220, 220]}, "c": {"300 K": [2.1, 2.1, 2.1, 2.6], "600 K": [2.2, 2.2, 2.2, 2.6], "900 K": [2.4, 2.4, 2.4, 2.6]}}, "undoped_seebeck_coefficient_microvolt_per_K": {"300 K": 1, "600 K": 2, "900 K": 5}, "undoped_seebeck_coefficient_with_scattering_by_density_of_states_microvolt_per_K": {"300 K": -1, "600 K": -9, "900 K": -17}, "undoped_seebeck_coefficient_by_axis_microvolt_per_K": {"a": {"300 K": 1, "600 K": 3, "900 K": 5}, "c": {"300 K": -9, "600 K": -5, "900 K": 10}}, "undoped_conductivity_over_relaxation_time_1e18_per_ohm_m_s": {"300 K": 150, "600 K": 150, "900 K": 150}, "undoped_conductivity_over_relaxation_time_by_axis_1e18_per_ohm_m_s": {"a": {"300 K": 230, "600 K": 230, "900 K": 220}, "c": {"300 K": 2.1, "600 K": 2.2, "900 K": 2.4}}, "undoped_carriers_of_each_sign_per_cm3": {"300 K": 1.4e+21, "600 K": 1.4e+21, "900 K": 1.5e+21}, "fermi_level_above_the_conduction_band_bottom_eV": {"300 K": [0.5, 0.5, 0.51, 0.64], "600 K": [0.5, 0.5, 0.52, 0.64], "900 K": [0.51, 0.51, 0.52, 0.64]}, "conductivity_mass_in_electron_masses": {"300 K": [0.49, 0.49, 0.49, 0.56], "600 K": [0.49, 0.49, 0.5, 0.56], "900 K": [0.5, 0.5, 0.51, 0.56]}, "seebeck_mass_in_electron_masses": {"300 K": [0.42, 0.42, 0.41, 0.44], "600 K": [0.42, 0.42, 0.42, 0.45], "900 K": [0.44, 0.44, 0.44, 0.46]}, "overlap_of_these_bands_eV": 0.91}, "ground_state": {"method": "r²SCAN", "program": "our DFT code", "energy_above_hull_meV_per_atom": 0, "magnetic_order_without_4f_moments": "none"}, "notes_on_the_results": {"notes": ["The bands are r²SCAN's, corrected by a fit to HSE06's own levels at 99 k-points. Near the edges the fit misses a point that is left out of it by about 24 meV, on average.", "The bands have an overlap of 0.91 eV, against an overlap of 0.83 eV in r²SCAN. A narrow gap or an overlap can change much with the method, and these results with it. The 4f electrons of Nd are held in the core. That leaves out their moments, which would scatter the carriers, and their levels, which may lie in the gap and trap them.", "Within 0.3 eV of their bottom, the conduction bands have minima at a point near k = (0.47, 0.47, 0.35) (2 valleys) and at a point near k = (0.5, 0.5, 0.33) (2 valleys, 0.01 eV higher). Here k is in the reciprocal axes of the conventional cell. Valleys with a barrier of under 15 meV between them count as one.", "These bands leave out spin–orbit coupling, which our DFT code can't give with the PAW files that we made to hold 4f in the core. It would change the coefficient wherever it splits or moves a band's edge. In VASP's r²SCAN, the bands have an overlap of 0.89 eV with it, and an overlap of 0.82 eV without.", "BoltzTraP2 interpolated the bands from 684 k-points that symmetry leaves distinct, and misses further points in and around the overlap by about 7 meV.", "If the real crystal has a gap, even HSE06 may leave it too narrow or closed, since the structure was relaxed without one, which can move the bonds that set it.", "The undoped crystal's own electrons and holes change the coefficient by 10 μV/K or more up to 10²¹ per cm³ at 300 K, up to 10²¹ at 600 K and up to 10²¹ at 900 K, and the second set's often at heavier doping and lower temperature too. Those values, of which some even have their sign reversed, hang on the overlap, and on giving electrons and holes the same relaxation time.", "The undoped values hang on the overlap, and the coefficient above all on the assumption that electrons and holes have the same relaxation time. At 300, 600 and 900 K the two sets disagree even in its sign, so the bands alone don't settle it.", "The values without an axis are for grains of all orientations side by side. It can conduct under 5% as well along c as it does at best, so the coefficient there is of little use, and a few carriers of the other sign can set it.", "No doping that was calculated gives the coefficient the carriers' own sign, so they have no power factor."]}, "run_times": {"this_property": ["Our DFT code, r²SCAN single point with band energies, 5 runs (8 atoms, 384 k-points): from 13 s (bands at 15 k-points) to 17 s (bands at 34 k-points) on 4 vCPUs (AMD EPYC), summing to 78 s.", "Our DFT code, r²SCAN single point with band energies, 3 runs (8 atoms, 384 k-points): from 9 s (bands at 191 k-points) to 10 s (bands at 251 k-points) on 16 vCPUs (AMD EPYC), summing to 28 s.", "Gaussian-process model of a hybrid's correction to the bands, 5 runs: 1 to 2 s each on 4 vCPUs, summing to 9 s.", "Our DFT code, HSE06 single point with band energies, 4 runs (8 atoms, 75 k-points, light settings): from 2.5 min (bands at 20 k-points) to 3.5 min (bands at 27 k-points) on 16 vCPUs (AMD EPYC), summing to 12 min.", "BoltzTraP2, band interpolation and Boltzmann transport (8 atoms, 7 bands, 684 irreducible k-points): 23 s on 4 vCPUs (Intel Xeon).", "BoltzTraP2, band interpolation and search for valleys (8 atoms, 7 bands, 684 irreducible k-points): 21 s on 4 vCPUs (Intel Xeon).", "Together these used 3.3 vCPU-hours."]}}